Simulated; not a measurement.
{"formula": "Pd5PbSi", "space_group": "P4/mmm", "property": "band gap", "method": {"name": "HSE06, without phonons or spin–orbit coupling, but for the values that name the coupling", "program": "dft", "known_error": "In our tests HSE06 closed several narrow gaps, of up to 0.3 eV, and an optical one of 0.75 eV. A zero can also be false where the real crystal has a lower symmetry."}, "structure": {"cell": {"a": 3.996, "c": 7.082}, "sites": [["Pd", "1a", 0, 0, 0], ["Pd", "4i", 0, 0.5, 0.3017], ["Pb", "1c", 0.5, 0.5, 0], ["Si", "1b", 0, 0, 0.5]], "relaxed_in": "r²SCAN", "starting_structure": "a calculated one, made by putting other elements into a structure from the Materials Project or the Crystallography Open Database and relaxing it with the learned potential PET-OMat"}, "values": {"band_gap_eV": 0.0, "band_gap_with_spin_orbit_eV": 0.0}, "ground_state": {"method": "r²SCAN", "program": "dft", "energy_above_hull_meV_per_atom": 0, "band_gap_eV": 0.0, "band_gap_with_spin_orbit_eV": 0.0, "magnetic_order": "none"}, "notes_on_the_results": {"notes": ["When HSE06 is made self-consistent with spin–orbit coupling, there is still no gap."]}, "run_times": {"this_property": ["HSE06 single point with band energies (7 atoms, 128 k-points, bands at 2 k-points): 7 s on 16 vCPUs (AMD EPYC).", "r²SCAN+SOC single point with band energies (7 atoms, 216 k-points, with a search for the band edges over many further k-points): 11 s on 16 vCPUs (Intel Xeon).", "HSE06+SOC single point with band energies (7 atoms, 128 k-points, bands at 1 k-point): 72 s on 16 vCPUs (Intel Xeon).", "Together these used 24 vCPU-minutes."]}}